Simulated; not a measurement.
{"formula": "Ba2ZnSnS5", "space_group": "Cmc2_1", "property": "Bader charges", "method": {"name": "r²SCAN+rVV10, with Bader's analysis of the density", "program": "our DFT code", "known_error": "In our tests on over 100 crystals, our DFT code's and VASP's mean charges of an element differed by 0.01 e in the median, and by about 0.3 e at most, in perchlorates, where our DFT code's match a calculation with all the electrons."}, "notes": ["Sites are numbered by element in the order of the structure's list, and are given only where an element's atoms differ by 0.05 e or more.", "A Bader charge is not an oxidation state: in a salt it's usually smaller, and in an alloy it also counts how the atoms share the space.", "Our own script averages the atoms' charges, and gives any maximum of the density on a bond between two like atoms of a non-metal or metalloid to those atoms.", "The values leave out spin–orbit coupling."], "caution": "The crystal's structure or ground state is in some doubt; see the notes after the results.", "structure": {"cell": {"a": 4.01, "b": 18.021, "c": 12.552}, "sites": [["Ba", "4a", 0, 0.1121, 0], ["Ba", "4a", 0, 0.1271, 0.3843], ["Zn", "4a", 0, 0.4369, 0.2547], ["Sn", "4a", 0, 0.2123, 0.6725], ["S", "4a", 0, 0.07, 0.6557], ["S", "4a", 0, 0.2846, 0.0367], ["S", "4a", 0, 0.305, 0.3137], ["S", "4a", 0, 0.3488, 0.6899], ["S", "4a", 0, 0.5003, 0.4094]], "relaxed_in": "r²SCAN+rVV10", "starting_structure": "a calculated one from the Alexandria database"}, "values": {"mean_charges_e": {"Ba": 1.49, "Zn": 0.92, "Sn": 1.67, "S": -1.11}, "charges_of_unlike_sites_e": {"S1": -0.97, "S2": -1.1, "S3": -1.09, "S4": -1.15, "S5": -1.23}, "mean_basin_volumes_Å3": {"Ba": 25.8, "Zn": 13.6, "Sn": 15.4, "S": 29.2}}, "ground_state": {"method": "r²SCAN+rVV10", "program": "our DFT code", "energy_above_hull_meV_per_atom": 49, "magnetic_order": "none"}, "notes_on_the_results": {"notes": ["The remaining notes are on the crystal's structure and ground state.", "At its size, the gap in r²SCAN+rVV10 is typically 20 to 40% too narrow, by our tests, and can be under half the real one."]}, "run_times": {"this_property": ["Our DFT code, r²SCAN+rVV10 single point with Bader charges (18 atoms, 80 k-points): 22 s on 16 vCPUs (AMD EPYC)."]}}